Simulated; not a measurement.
{"formula": "Ti6Fe5Ir", "space_group": "Immm", "property": "orbital make-up of the electronic states", "method": {"name": "r²SCAN, with Löwdin's projections of the states", "program": "our DFT code", "known_error": "In our tests on 61 crystals, our DFT code and VASP agreed within 0.05 eV on a centre and 1 point on a share nine times in ten, but another choice of orbitals often changes a share by 10 to 60% of itself, and typically moves a centre by 0.1 eV, or by 0.3 for an early metal's d and 0.7 for a metal's p."}, "notes": ["Our DFT code projects the states on free atoms' orbitals, made orthogonal by Löwdin's method, and our own script averages over energy, so counts and shares are approximate.", "A shell's centre is the mean energy of the middle 80% of its filled states, over all its element's atoms, and its marks are the means around their 10% and 90% points. Its count includes its share of the bonds, so a formally empty shell has one too.", "Energies are from the Fermi level, and states are counted down to −12 eV, or −17 for Ti 3d. A shell may have gaps between its marks, so its centre is a mean and needn't be a level. Weight in a distant band can pull a mark far out, and the centre too.", "Densities of states are of both spins, and are converged to about 5%, except beside narrow peaks and in dips. Those at the Fermi level are averaged over about 0.1 eV, so beside a steep edge they take in its tail.", "The rest of the states lies in shells that aren't named, such as most elements' outer s, or in no orbital, as between the atoms. Most metals' empty p shells aren't projected on, so their neighbours' counts and shares take in part of that weight.", "These states are calculated without spin–orbit coupling, which would split Ir 5d.", "The remaining notes are on the crystal's structure and ground state.", "r²SCAN puts the magnetic metals Cr, Fe and Co too low in energy beside many of their compounds, so one that has been made can seem unstable, most of all where that element is among its competing phases.", "r²SCAN can give a metal moments that are too large, or that the real one lacks, and can choose the wrong order."], "structure": {"cell": {"a": 4.242, "b": 5.993, "c": 12.699}, "sites": [["Ti", "4g", 0, 0.2417, 0], ["Ti", "8l", 0, 0.2541, 0.33], ["Fe", "2b", 0, 0.5, 0.5], ["Fe", "4i", 0, 0, 0.1667], ["Fe", "4j", 0.5, 0, 0.3341], ["Ir", "2c", 0.5, 0.5, 0]], "relaxed_in": "r²SCAN", "starting_structure": "a guess, made by putting other elements into another crystal's structure, and relaxing or resizing it with learned potentials"}, "values": {"filled_shells": {"Ti 3d": {"electrons_per_atom": 2.9, "centre_eV": -2.22, "lower_mark_eV": -4.2, "upper_mark_eV": -0.8}, "Fe 3d": {"electrons_per_atom": 6.9, "centre_eV": -1.88, "lower_mark_eV": -3.3, "upper_mark_eV": -0.7}, "Ir 5d": {"electrons_per_atom": 8.0, "centre_eV": -3.84, "lower_mark_eV": -4.8, "upper_mark_eV": -1.9}}, "states_at_the_fermi_level_per_eV_per_atom": 0.45, "mean_states_per_eV_per_atom_in_ranges_from_the_fermi_level": {"−1.5 to 0 eV": 1.13, "−0.3 to 0 eV": 0.62, "0 to 0.3 eV": 0.45, "0 to 1.5 eV": 0.85}, "shares_at_the_fermi_level_percent": {"Fe 3d": 50, "Ti 3d": 28, "Ir 5d": 3, "the rest": 19}, "states_at_the_fermi_level_per_eV_per_atom_of_its_element": {"Ti 3d": 0.25, "Fe 3d": 0.55, "Ir 5d": 0.14}}, "ground_state": {"method": "r²SCAN", "program": "our DFT code", "energy_above_hull_meV_per_atom": 3, "magnetic_order": "ferrimagnetic"}, "notes_on_the_results": {"notes": ["Within 1.5 eV of the Fermi level the density of states, per eV and atom and averaged over about 0.1 eV, is highest (1.93) at −1.40 eV. Within 1.5 eV of the Fermi level it is lowest (0.43) at +0.05 eV."]}, "run_times": {"this_property": ["Our DFT code, r²SCAN single point with density of states (12 atoms, 9×9×9 k-mesh, 16×16×16 k-mesh for the density of states, spin-polarised): 2.8 min on 16 vCPUs (AMD EPYC)."]}}